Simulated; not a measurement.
{"formula": "NbO(PO4)", "space_group": "Pna2_1", "property": "Seebeck coefficient against doping and temperature", "of": {"carriers": "electrons"}, "method": {"name": "Boltzmann equation at a constant relaxation time, on r²SCAN's bands with spin–orbit coupling", "program": "The DFT code and BoltzTraP2 26.3.1", "known_error": "In our only tests with gaps over 1 eV in r²SCAN, on three oxides and TiCoSb, whose gaps reach 2.2 eV, it fell short of all 14 measured coefficients, typically by a third. Our checks add no k-points between the lines that a note describes, so a value can occasionally be off by several times what they show, above all where many bands cross near an edge, as in a supercell."}, "notes": ["Each mass is that of one parabolic band with as many electrons and the same conductivity or Seebeck coefficient.", "While one sign of carrier conducts, the coefficient depends on how the relaxation time changes with energy, and not on its length. The second set of values has scattering in proportion to the density of states, which in doped crystals missed measurements by more, nearly always falling short, and sometimes had the wrong sign.", "The highest power factor is sought among the dopings of 10¹⁷ to 10²¹ per cm³ that give the coefficient the carriers' own sign, and leave the Fermi level within 0.5 eV of the gap.", "Doping only moves the Fermi level in the static crystal's bands, which is crude at 10²¹ per cm³. Phonon drag and polarons are left out, and whether the crystal can be so doped or so heated isn't calculated.", "The remaining notes are on the crystal's structure and ground state.", "The gap in r²SCAN is typically 20 to 30% too narrow, by our tests."], "caution": "Some of these results are doubtful; see the notes after them.", "structure": {"cell": {"a": 11.329, "b": 6.703, "c": 5.35}, "sites": [["Nb", "4a", 0.0624, 0.1676, 0], ["P", "4a", 0.154, 0.4716, 0.4895], ["O", "4a", 0.005, 0.017, 0.2723], ["O", "4a", 0.082, 0.6652, 0.5008], ["O", "4a", 0.1221, 0.3363, 0.7078], ["O", "4a", 0.1329, 0.3696, 0.2394], ["O", "4a", 0.2147, 0.0272, 0.0063]], "relaxed_in": "r²SCAN", "starting_structure": "a calculated one from the Materials Project"}, "values": {"net_doping_per_cm3": [1e+18, 1e+19, 1e+20, 1e+21], "seebeck_coefficient_microvolt_per_K": {"300 K": [-678, -480, -283, -81], "600 K": [-720, -521, -322, -113], "900 K": [-738, -539, -340, -131]}, "seebeck_coefficient_with_scattering_by_density_of_states_microvolt_per_K": {"300 K": [-650, -453, -271, -112], "600 K": [-740, -541, -344, -140], "900 K": [-757, -558, -359, -147]}, "seebeck_coefficient_by_axis_microvolt_per_K": {"a": {"300 K": [-559, -360, -163, 33], "600 K": [-616, -417, -217, -8], "900 K": [-656, -458, -259, -82]}, "b": {"300 K": [-566, -368, -171, 21], "600 K": [-635, -437, -240, -89], "900 K": [-829, -632, -445, -384]}, "c": {"300 K": [-680, -482, -285, -81], "600 K": [-721, -522, -323, -113], "900 K": [-737, -539, -339, -129]}}, "conductivity_over_relaxation_time_1e18_per_ohm_m_s": {"300 K": [0.026, 0.26, 2.6, 25], "600 K": [0.025, 0.25, 2.5, 24], "900 K": [0.024, 0.24, 2.3, 22]}, "conductivity_over_relaxation_time_by_axis_1e18_per_ohm_m_s": {"a": {"300 K": [0.00057, 0.0055, 0.045, 0.096], "600 K": [0.00022, 0.0022, 0.019, 0.075], "900 K": [0.00013, 0.0013, 0.012, 0.064]}, "b": {"300 K": [0.0012, 0.012, 0.096, 0.23], "600 K": [0.00049, 0.0048, 0.044, 0.2], "900 K": [0.00042, 0.0042, 0.041, 0.39]}, "c": {"300 K": [0.076, 0.76, 7.6, 74], "600 K": [0.074, 0.74, 7.3, 71], "900 K": [0.07, 0.7, 7.0, 66]}}, "fermi_level_above_the_conduction_band_bottom_eV": {"300 K": [-0.13, -0.07, -0.01, 0.09], "600 K": [-0.32, -0.2, -0.08, 0.08], "900 K": [-0.52, -0.34, -0.15, 0.07]}, "conductivity_mass_in_electron_masses": {"300 K": [1.1, 1.1, 1.1, 1.1], "600 K": [1.1, 1.1, 1.1, 1.2], "900 K": [1.2, 1.2, 1.2, 1.3]}, "seebeck_mass_in_electron_masses": {"300 K": [4.2, 4.2, 4.1, 2.8], "600 K": [2.9, 2.9, 2.8, 2.1], "900 K": [2.2, 2.2, 2.2, 1.7]}, "highest_power_factor_over_relaxation_time_1e10_W_per_m_K2_s": {"300 K": 28, "600 K": 39, "900 K": 44}, "doping_at_that_power_factor_per_cm3": {"300 K": 4e+20, "600 K": 5e+20, "900 K": 5e+20}, "seebeck_coefficient_at_that_power_factor_microvolt_per_K": {"300 K": -175, "600 K": -186, "900 K": -189}, "gap_of_these_bands_eV": 2.9}, "ground_state": {"method": "r²SCAN", "program": "dft", "energy_above_hull_meV_per_atom": 0, "magnetic_order": "none"}, "notes_on_the_results": {"notes": ["The bands have a gap of 2.90 eV, against a gap of 2.90 eV without spin–orbit coupling.", "Within 0.3 eV of their bottom, the conduction bands have minima at Γ (one valley) and at the zone-boundary point k = (0.5, 0, 0) (one valley, 0.03 eV higher). Here k is in the reciprocal axes of the conventional cell. Valleys with a barrier of under 15 meV between them count as one. Where two bands cross, the interpolation can make the crossing look like a valley.", "The sums count the calculated bands' states within 1.2 eV of the band edges, with BoltzTraP2's limit on the Fermi function's argument (fd._FD_XMAX) set to 60. For the second set, our script finds the mean squared velocity at each energy in bins of 0.005 meV, on up to eight randomly shifted k-meshes.", "BoltzTraP2 interpolated the bands from 366 k-points that symmetry leaves distinct, and misses further points near the edges by about 1 meV. The crystal's lattice planes lie up to 11.3 Å apart, so each k-point near a band edge was put on a line of 12 across the zone, at right angles to those planes. As a check, the sums were repeated with lines of half as many, and with a Fourier series that is smoother from one line to the next, each time with other random shifts. That changes the given tables of Seebeck coefficients and conductivities by 4% or less, with a coefficient's size taken as at least 86 μV/K and at most 500.", "The values without an axis are for grains of all orientations side by side. It can conduct under 5% as well along a and along b as it does at best, so the coefficient there is of little use."]}, "run_times": {"this_property": ["r²SCAN+SOC single point with band energies, 3 runs (28 atoms, 24 k-points): from 18 s (bands at 28 k-points) to 3.2 min (bands at 166 k-points) on 16 vCPUs, summing to 5.5 min.", "r²SCAN+SOC single point with band energies (28 atoms, 24 k-points, bands at 119 k-points): 2.4 min on 16 vCPUs (Intel Xeon).", "BoltzTraP2, band interpolation and Boltzmann transport, 3 runs (28 atoms, 40 bands): from 27 s (284 irreducible k-points) to 33 s (366 irreducible k-points) on 4 vCPUs (AMD EPYC), summing to 88 s.", "BoltzTraP2, band interpolation and search for valleys (28 atoms, 40 bands, 253 irreducible k-points): 3 s on 4 vCPUs (AMD EPYC).", "Together these used 2.2 vCPU-hours."]}}